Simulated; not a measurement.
{"formula": "Na4Ga3Ge3O12Cl", "space_group": "P-43n", "property": "second-order optical susceptibility", "method": {"name": "r²SCAN perturbation theory to third order, for the electrons at low frequency with the ions held", "program": "The DFT code, with our own scripts for the figures over directions", "known_error": "In our tests on 17 crystals with gaps over 1.5 eV in r²SCAN, a main entry was typically 15% from the one measured with infrared light and at worst 3 times it, in NaNO₂, and small entries were far rougher."}, "notes": ["The response has local fields but no excitons, and keeps r²SCAN's own gap, which is about 4.3 eV on its k-mesh, though a mesh can miss the band edges.", "d is half of χ⁽²⁾, in Voigt's notation with x, y and z along a, b and c. Symmetry, and Kleinman's at low frequency, gives the entries that aren't listed, and all change sign in the inverted crystal.", "A powder's d is Kurtz and Perry's root mean square over orientations, which ignores phase matching. The largest d is a size, without its sign.", "Miller's ratio is the powder's d over the cube of the mean linear susceptibility.", "A direction in square brackets is a lattice vector's.", "The remaining notes are on the crystal's structure and ground state.", "The gap in r²SCAN is typically 20 to 30% too narrow, by our tests."], "structure": {"cell": {"a": 9.115}, "sites": [["Na", "8e", 0.1694, 0.1694, 0.1694], ["Ga", "6c", 0.25, 0.5, 0], ["Ge", "6d", 0.25, 0, 0.5], ["O", "24i", 0.0826, 0.3618, 0.6454], ["Cl", "2a", 0, 0, 0]], "relaxed_in": "r²SCAN", "starting_structure": "a calculated one from the Materials Cloud three-dimensional crystals database, as copied in the data set Massive Atomic Diversity"}, "values": {"powder_d_pm_per_V": 0.99, "largest_d_with_pump_and_harmonic_polarised_alike_pm_per_V": 1.36, "light_polarised_for_that_d": "along [111]", "d_pm_per_V": {"d14": 1.18}, "refractive_index": 1.582, "miller_ratio_pm_per_V": 0.293}, "ground_state": {"method": "r²SCAN", "program": "dft", "energy_above_hull_meV_per_atom": 0, "magnetic_order": "none"}, "run_times": {"this_property": ["r²SCAN DFPT Raman tensors and χ⁽²⁾ with their ground state (46 atoms, 2×2×2 k-mesh, 3×3×3 k-mesh for the density and further k-points of its own for the field's response): 1.7 min on 16 vCPUs (AMD EPYC)."]}}